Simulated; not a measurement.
{"formula": "Ba2Au4AlSi3", "space_group": "P-4m2", "property": "Mössbauer parameters", "of": {"nucleus": "197Au"}, "method": {"name": "r²SCAN", "program": "dft", "known_error": "Those of linear gold(I) were 11 to 38% too small, and those of square-planar gold(III) up to 1.9 mm/s off, most of all where the measured one is near zero."}, "notes": ["Spin–orbit coupling is left out, which can move the gradients at and beside Au. In our tests it moved some heavy elements' by next to nothing, and Bi's in Bi₂Se₃ by over half.", "The line was fitted to shifts from −1.47 to +2.45 mm/s, so one outside that range may be further off."], "caution": "Some of these results are doubtful; see the notes after them.", "values": {"sites": {"Au1": {"isomer_shift_mm_per_s": null, "quadrupole_splitting_mm_per_s": -0.33, "Vzz_1e21_V_per_m2": -3.12, "asymmetry": 0, "Vzz_axis": "along c"}, "Au2": {"isomer_shift_mm_per_s": null, "quadrupole_splitting_mm_per_s": -0.26, "Vzz_1e21_V_per_m2": -2.5, "asymmetry": 0, "Vzz_axis": "along c"}, "Au3": {"isomer_shift_mm_per_s": null, "quadrupole_splitting_mm_per_s": 0.54, "Vzz_1e21_V_per_m2": 5.01, "asymmetry": 0.37, "Vzz_axis": "at right angles to c"}}}, "structure": {"cell": {"a": 4.504, "c": 10.599}, "sites": [["Ba", "2g", 0, 0.5, 0.2467], ["Au", "1a", 0, 0, 0], ["Au", "1b", 0.5, 0.5, 0], ["Au", "2g", 0, 0.5, 0.6237], ["Al", "1c", 0.5, 0.5, 0.5], ["Si", "1d", 0, 0, 0.5], ["Si", "2g", 0, 0.5, 0.8739]], "relaxed_in": "r²SCAN", "starting_structure": "a calculated one from the Alexandria database"}, "ground_state": {"method": "r²SCAN", "program": "dft", "energy_above_hull_meV_per_atom": 66, "magnetic_order": "none"}, "notes_on_the_results": {"notes": ["The parameters are for atoms at rest. Velocities are for the γ ray of 77.3 keV. The splitting has the sign of eQVzz, for the ground level's tabulated quadrupole moment Q of +547 mb (Stone, IAEA, INDC(NDS)-0833, 2021). A site's number counts its element's sites in the structure's order.", "At Au1 the isomer shift comes out as +2.91 mm/s.", "At Au1, a coarser mesh of k-points changes the quadrupole splitting by 0.02 mm/s.", "At Au2 the isomer shift comes out as +2.89 mm/s.", "At Au2, a coarser mesh of k-points changes the quadrupole splitting by 0.02 mm/s.", "At Au3 the isomer shift comes out as +4.62 mm/s.", "By Löwdin's projections in the DFT code, Au1's d orbitals hold 9.58 electrons, and dxy + dx²−y² − (dxz + dyz)/2 − dz² is +0.02, with z along the axis of Vzz; Au2's d orbitals hold 9.58 electrons, and dxy + dx²−y² − (dxz + dyz)/2 − dz² is +0.01, with z along the axis of Vzz; Au3's d orbitals hold 9.52 electrons, and dxy + dx²−y² − (dxz + dyz)/2 − dz² is +0.01, with z along the axis of Vzz. These counts move charge from anions to cations, so they compare only between sites with like neighbours, and to about 0.03 electron. A positive imbalance makes Vzz more positive, but uneven p orbitals, which aren't counted, often outweigh it.", "The isomer shift is against a source in Pt, from the density at the nucleus by a straight line that is fitted to the measured shifts of 12 sites. It misses those by nearly a fifth of their range, so the shift isn't given as a value."]}, "run_times": {"this_property": ["r²SCAN single point with electric field gradients (10 atoms, 1,960 k-points): 4.2 min on 4 vCPUs (Intel Xeon).", "r²SCAN single point with electric field gradients on a coarser k-mesh as a check (10 atoms, 864 k-points): 34 s on 4 vCPUs (Intel Xeon).", "r²SCAN single point (10 atoms, 384 k-points): 31 s on 4 vCPUs (AMD EPYC).", "Together these used 21 vCPU-minutes."]}}